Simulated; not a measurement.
{"formula": "Zr2Fe2Ir2GaAl", "space_group": "P-4m2", "property": "magnetocrystalline anisotropy and orbital moments", "method": {"name": "r²SCAN with spin–orbit coupling, in the projected form, by second variation, summed by tetrahedra, without the spins' canting", "program": "dft", "known_error": "On 20 ferromagnetic metals in our tests, given their measured structures and orders, it had the measured easy direction for 16 and the anisotropy constant within a factor of two for 10, but another order can reverse its sign. r²SCAN has no unique form for spins that can tilt. On 60 random magnets with small cells, in the DFT code but with smearing, older PAW data and coarser k-meshes, the spin–orbit part in its multicollinear form, which we trust less, differed from the projected form's by a median of 21%, and had the other sign for 6."}, "notes": ["With so heavy an element, second variation can be a third off a self-consistent result.", "The anisotropy is for 0 K, and includes the dipolar energy. We haven't tested the orbital moments against measurements.", "The remaining notes are on the crystal's structure and ground state.", "r²SCAN puts the magnetic metals Cr, Fe and Co too low in energy beside many of their compounds, so one that has been made can seem unstable, most of all where that element is among its competing phases.", "r²SCAN can give a metal moments that are too large, or that the real one lacks, and can choose the wrong order."], "values": {"anisotropy_constant_MJ_per_m3": -3.19, "anisotropy_energy_meV_per_magnetic_atom": -1.2, "easy_plane_at_right_angles_to": "c", "direction_is_clear_of_the_k_point_error": true, "orbital_moments_μB": {"spins along c": {"Fe": 0.059, "Ir": 0.022}, "spins along a": {"Fe": 0.064, "Ir": 0.009}}}, "structure": {"cell": {"a": 4.458, "c": 6.21}, "sites": [["Zr", "1a", 0, 0, 0], ["Zr", "1c", 0.5, 0.5, 0.5], ["Fe", "2g", 0, 0.5, 0.2518], ["Ir", "2g", 0, 0.5, 0.7421], ["Ga", "1b", 0.5, 0.5, 0], ["Al", "1d", 0, 0, 0.5]], "relaxed_in": "r²SCAN", "starting_structure": "a calculated one from the Open Quantum Materials Database"}, "ground_state": {"method": "r²SCAN", "program": "dft", "energy_above_hull_meV_per_atom": 146, "magnetic_order": "antiferromagnetic"}, "notes_on_the_results": {"notes": ["In the calculated order, spins are opposed in all of the Fe–Fe pairs at 4.41 Å and in all at 4.44 Å. The real crystal's pattern can be another.", "Spin–orbit coupling is added to the collinear state by second variation. In r²SCAN the spin moments within atomic spheres are Fe ±2.56, Ir ±0.10 μB.", "The spins lie in the plane at right angles to c. Along c they cost 1.23 meV per magnetic atom more, so K = −3.19 MJ/m³, to within about 0.13 from the k-points and how they are summed.", "In meV per magnetic atom, the energy along a less that along c is made of −1.26 from spin–orbit coupling in second variation with smearing, +0.05 from removing the smearing and −0.02 from the dipolar fields between the atoms (without a sample's shape). Half the change in each element's spin–orbit energy is Zr −0.06, Fe −0.12, Ir −0.89, Ga +0.03, Al +0.00. That splits what two elements cause together equally between them, and would add up to the first part if second order were exact.", "Orbital moments are means over a site's atoms, projected on orthogonalised (Löwdin) atomic orbitals, in second variation, and positive where parallel to the atom's spin.", "The dipolar part is summed over the spin density of the run without spin–orbit coupling. It leaves out each atom's field on itself, taking an atom to be all the points that lie nearest to it.", "In its projected form, r²SCAN sees the spin density only along the direction that is being tested, so a tilt of the spins away from that direction has no exchange field. Symmetry lets the spins cant when they lie along some of these directions. The projected form leaves out the energy of that canting, which can exceed the whole anisotropy, and reverse its sign.", "The finest k-mesh has 3,456 points. The directions' energies are summed on it by tetrahedra, which have no smearing but converge more slowly with the k-mesh. The density, the spin and orbital moments and the elements' shares have a Gaussian smearing of 0.1 eV. The PAW data and the cutoff, of 627 eV, are the defaults of the DFT code."]}, "run_times": {"this_property": ["r²SCAN single point (8 atoms, 432 k-points, spin-polarised): 59 s on 4 vCPUs (Intel Xeon).", "NumPy and SciPy, dipolar sum over the spin density: 3 s on 4 vCPUs (Intel Xeon).", "r²SCAN single point with force-theorem magnetic anisotropy, continued from the converged state (8 atoms, 432 k-points, 3,456-point k-mesh for the non-self-consistent bands, spin-polarised): 7.0 min on 4 vCPUs (Intel Xeon).", "Together these used 32 vCPU-minutes."]}}